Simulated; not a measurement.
{"formula": "Sc2MgNb", "space_group": "Cmmm", "property": "electric field gradients and quadrupole couplings", "method": {"name": "r²SCAN", "program": "dft", "known_error": "In our tests on 74 crystals, 83 quadrupole couplings of various elements lay typically 10% from the measured ones, and within 25% four times in five, though small ones can be far off."}, "notes": ["The gradients are for atoms at rest. Vzz is the tensor's principal value of largest size. A coupling is the size of eQVzz/h, for the isotope's tabulated quadrupole moment Q (Stone, IAEA, INDC(NDS)-0833, 2021)."], "caution": "Some of these results are doubtful; see the notes after them.", "structure": {"cell": {"a": 3.97, "b": 4.577, "c": 9.665}, "sites": [["Sc", "4k", 0, 0, 0.2703], ["Mg", "2b", 0.5, 0, 0], ["Nb", "2c", 0.5, 0, 0.5]], "relaxed_in": "r²SCAN", "starting_structure": "a calculated one from the Alexandria database"}, "values": {"sites": {"Sc": {"Vzz_1e21_V_per_m2": -1.9, "asymmetry": 0.91, "isotope": "45Sc", "quadrupole_coupling_size_MHz": 10.1, "highest_NQR_line_MHz": 1.98}, "Mg": {"Vzz_1e21_V_per_m2": -1.49, "asymmetry": 0.41, "isotope": "25Mg", "quadrupole_coupling_size_MHz": 7.18, "highest_NQR_line_MHz": 2.09}, "Nb": {"Vzz_1e21_V_per_m2": -6.0, "asymmetry": 0.42, "Vzz_axis": "along b", "isotope": "93Nb", "quadrupole_coupling_size_MHz": 46.4, "highest_NQR_line_MHz": 7.63}}}, "ground_state": {"method": "r²SCAN", "program": "dft", "energy_above_hull_meV_per_atom": 75, "magnetic_order": "none"}, "notes_on_the_results": {"notes": ["By Löwdin's projections, Nb's d orbitals hold 4.51 electrons, and dxy + dx²−y² − (dxz + dyz)/2 − dz² is +0.05, with z along the axis of Vzz. These counts move charge from anions to cations, so they compare only between sites with like neighbours, and to about 0.03 electron. A positive imbalance makes Vzz more positive, but uneven p orbitals, which aren't counted, often outweigh it.", "At Sc and Mg, a coarser mesh of k-points may change the gradient by up to a quarter, or by 0.04 × 10²¹ V/m² where it is small.", "Where the asymmetry is near 1, Vzz's sign and axis say little."]}, "run_times": {"this_property": ["r²SCAN single point with electric field gradients, 2 runs (4 atoms): 8 s (4,704 k-points) and 20 s (11,532 k-points) on 16 vCPUs (AMD EPYC).", "r²SCAN single point (4 atoms, 2,420 k-points): 26 s on 4 vCPUs (AMD EPYC).", "Together these used 9.2 vCPU-minutes."]}}